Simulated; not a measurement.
{"formula": "ZrCo2", "space_group": "Fd-3m", "property": "the formation energy and the cohesive energy", "method": {"name": "the RPA on formation and cohesion, starting from the crystal as relaxed in r²SCAN", "program": "VASP 6.6.1", "as_run": ["VASP calculated the energy by the RPA, with exact exchange, on r²SCAN's orbitals, for the structure that r²SCAN relaxed, and moved no atom."], "by_quantity": ["formation energy: RPA; from hcp Zr and ferromagnetic hcp Co", "cohesive energy: RPA"], "in_general": "Exact exchange plus correlation in the random-phase approximation (RPA), on r²SCAN's orbitals, for the relaxed crystal, its elements and most free atoms, without vibrations. It takes metals and magnets. In our tests it missed 41 measured formation enthalpies by 0.05 eV per atom on average, and r²SCAN by 0.07. Twelve light insulators' cohesive energies were 0.1 to 0.4 eV per atom below the measurements in Goldzak et al. (2022). VASP gives the exchange and correlation energies. In a second check, our DFT code repeats them for the crystal and most elements, but no free atom. Our own scripts combine and extrapolate runs with several cutoffs, k-meshes, boxes and frozen cores.", "caveats": ["In our two tests on magnetic alloys the RPA was no surer than r²SCAN: both came within 0.02 eV per atom of CoPt's measured formation enthalpy, and bound FePt about 0.1 too strongly.", "The error is judged from the changes with the k-mesh and from tests against a second program. The cohesive energy's error also has an allowance for the free atoms, which is largest, and partly a guess, for an open d shell. Both errors leave out the RPA's own error.", "The RPA's orbitals, r²SCAN's and not PBEsol's, were chosen here partly because they matched measured energies and volumes slightly better, in tests that may have included this crystal."]}, "notes": ["VASP calculated the energy by the RPA, with exact exchange, on r²SCAN's orbitals, for the structure that r²SCAN relaxed, and moved no atom.", "In our two tests on magnetic alloys the RPA was no surer than r²SCAN: both came within 0.02 eV per atom of CoPt's measured formation enthalpy, and bound FePt about 0.1 too strongly.", "The energy of ZrCo₂ is raised by an estimated 0.04 eV per atom, in step with its pure elements' when their magnetism is taken from PBEsol's orbitals, which give truer moments.", "Each code has its own such shift, which cancels in a formation energy as far as the atoms keep their elements' moments.", "The error is judged from the changes with the k-mesh and from tests against a second program. The cohesive energy's error also has an allowance for the free atoms, which is largest, and partly a guess, for an open d shell. Both errors leave out the RPA's own error. The calculations went as far as 64 k-points for ZrCo₂, with reduced cutoffs on the finest mesh."], "values": {"formation_energy_by_the_RPA_in_eV_per_atom": "-0.21 (from hcp Zr and ferromagnetic hcp Co)", "cohesive_energy_by_the_RPA_in_eV_per_atom": 5.01}, "structure": {"origin_choice": 2, "cell": {"a": 6.946}, "sites": [["Zr", "8a", 0.125, 0.125, 0.125], ["Co", "16d", 0.5, 0.5, 0.5]], "relaxed_in": "r²SCAN", "starting_structure": "a measured one from the Crystallography Open Database"}, "notes_on_the_results": {"notes": ["Formation energy by the RPA: −0.21 ± 0.06 eV per atom, from hcp Zr (space group P6_3/mmc) and ferromagnetic hcp Co (space group P6_3/mmc), whose energies were found beforehand. r²SCAN makes the moments of metallic Co too large, so the magnetic part of its energy is the RPA's on PBEsol's orbitals, which in VASP raises the metal's energy by 0.09 eV for each Co atom. Solid Zr and Co are as r²SCAN+rVV10 relaxed them.", "r²SCAN itself gives a formation energy of −0.214 eV per atom, from ω-Zr (space group P6/mmm, lower in r²SCAN than its usual form) and ferromagnetic fcc Co (space group Fm-3m, lower in r²SCAN than its usual form). From the RPA's forms of the elements it would give about −0.24.", "Cohesive energy by the RPA: 5.01 ± 0.42 eV per atom, from free atoms, without zero-point motion. For comparison, it gives 5.9 ± 0.3 for hcp Zr and 4.2 ± 0.6 for ferromagnetic hcp Co, in eV per atom.", "r²SCAN itself gives a cohesive energy of 5.26 eV per atom.", "ZrCo₂ was run with spin, in the magnetic order that it was relaxed in, and r²SCAN's orbitals give it up to 1.4 μB on an atom."], "on_the_method": {"uncertainty_of_the_calculation": {"formation energy": "0.06 eV per atom", "cohesive energy": "0.42 eV per atom"}}}, "run_times": {"this_calculation": ["Choice of k-meshes: 2 s on 4 vCPUs (AMD EPYC).", "VASP, r²SCAN ground state, 2 runs (6 atoms, spin-polarised): 34 s (3×3×3 k-mesh) and 3.0 min (12×12×12 k-mesh) on 16 vCPUs (AMD EPYC).", "VASP, RPA@r²SCAN total energy with its ground state (6 atoms, 3×3×3 k-mesh, 460 eV cutoff, all bands, 307 eV response cutoff, spin-polarised): 25 min on 32 vCPUs (AMD EPYC).", "VASP, RPA@r²SCAN total energy at reduced cutoffs with its ground state, 2 runs (6 atoms, 380 eV cutoff, bands to 220 eV, 150 eV response cutoff, spin-polarised): 7.4 min (3×3×3 k-mesh) and 19 min (32 k-points) on 16 vCPUs (AMD EPYC).", "VASP, RPA@r²SCAN total energy at reduced cutoffs with its ground state (6 atoms, 4×4×4 k-mesh, 380 eV cutoff, bands to 220 eV, 150 eV response cutoff, spin-polarised): 17 min on 32 vCPUs (AMD EPYC).", "Together these used 31 vCPU-hours."]}}